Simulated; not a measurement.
{"series": "The resistivity of foreign atoms on the Ti site of TiSi2", "what_changes": "the foreign element", "about": "These values are gathered from the members' own records, and the series may have further members that aren't given here. A pair of members is compared in the methods that have both. The methods disagree on it if two put it in opposite orders, each by more than any stated margin, and it's otherwise too close to tell if one is within that margin. Signs are counted likewise. A percentage is null where the mean size is within the margin. Agreement between methods doesn't show that they're right.", "quantities": [{"quantity": "the added resistivity in the dilute limit, in µΩ·cm per at.%, as a mean over directions", "methods_and_checks": ["The cold residual resistivity of a lone relaxed defect, by plane-wave PAW DFT, with no spin–orbit coupling. This method passed its lab check on elemental metals. The main method differed from the measured residual resistivities of 67 solutes and vacancies, in 12 elemental metals, by 30% on average, where our limit for passing is 35%. The 6 vacancies were off by a factor of 1.6 on average (5 too high), and the 12 solutes in cobalt by a factor of 1.6 on average (11 too low). The worst was a magnetic solute, too low by a factor of 4.9 in r²SCAN, but within a quarter in three other functionals. The main method differed from 6 less certain values, among them Ru's only two, by a factor of 2.3 on average. We found no measurement for Rh, Ir or a compound."], "members": [{"member": "H bound to a vacancy on the Ti site", "r²SCAN": 30.1, "PBEsol": 30.9, "RPBE": 30.0, "LAK": 29.5}, {"member": "B off the middle of the Ti site", "note": "In r²SCAN it's only metastable, since the same atoms are 1.01 eV lower as a pair: B in a hole 2.8 Å from a vacancy on the Ti site. Another form lies within 0.04 eV, and may be the real one.", "r²SCAN": 25.4, "PBEsol": 25.4, "RPBE": 25.3, "LAK": 24.9}, {"member": "C in a hole 2.7 Å from a vacancy on the Ti site", "r²SCAN": 44.4, "PBEsol": 44.9, "RPBE": 44.1, "LAK": 43.4}, {"member": "N bound to a vacancy on the Ti site", "r²SCAN": 27.7, "PBEsol": 28.1, "RPBE": 27.4, "LAK": 27.3}, {"member": "O bound to a vacancy on the Ti site", "r²SCAN": 27.1, "PBEsol": 27.0, "RPBE": 26.8, "LAK": 27.1}, {"member": "F bound to a vacancy on the Ti site", "r²SCAN": 36.1, "PBEsol": 36.3, "RPBE": 35.9, "LAK": 35.6}, {"member": "Mg", "r²SCAN": 29.8, "PBEsol": 31.0, "RPBE": 30.0, "LAK": 28.9}, {"member": "Al", "r²SCAN": 25.0, "PBEsol": 26.0, "RPBE": 25.4, "LAK": 24.1}, {"member": "P bound to a vacancy on the Ti site", "note": "In r²SCAN it's only metastable, since the same atoms are 0.42 eV lower as a pair: P on one of Si's sites, near Si on the Ti site.", "r²SCAN": 30.3, "PBEsol": 30.4, "RPBE": 29.8, "LAK": 29.4}, {"member": "S bound to a vacancy on the Ti site", "note": "In r²SCAN it's only metastable, since the same atoms are 0.20 eV lower as a pair: S on one of Si's sites, near Si on the Ti site.", "r²SCAN": 27.4, "PBEsol": 27.1, "RPBE": 26.9, "LAK": 27.1}, {"member": "Cl bound to a vacancy on the Ti site", "note": "In r²SCAN it's only metastable, since the same atoms are 0.60 eV lower as a pair: Cl on one of Si's sites, near Si on the Ti site.", "r²SCAN": 30.6, "PBEsol": 29.8, "RPBE": 30.1, "LAK": 30.6}, {"member": "Ar bound to a vacancy on the Ti site", "note": "A host atom has moved 0.89 Å from its site, so the name says only how the defect began, and the method is less reliable for it. In r²SCAN it's only metastable, since the same atoms are 0.24 eV lower as a pair: Ar on one of Si's sites, near Si on the Ti site.", "r²SCAN": 39.8, "PBEsol": 39.4, "RPBE": 39.8, "LAK": 39.4}, {"member": "V", "r²SCAN": 2.75, "PBEsol": 2.7, "RPBE": 2.8, "LAK": 2.74}, {"member": "Cr", "r²SCAN": 9.23, "PBEsol": 8.97, "RPBE": 9.27, "LAK": 9.28}, {"member": "Mn", "note": "It has a moment only in r²SCAN, and r²SCAN tends to overstate metals' moments.", "r²SCAN": 18.7, "PBEsol": 16.4, "RPBE": 16.8}, {"member": "Fe", "note": "It has a moment only in r²SCAN, and r²SCAN tends to overstate metals' moments.", "r²SCAN": 23.9, "PBEsol": 26.6, "RPBE": 26.9}, {"member": "Co", "r²SCAN": 36.7, "PBEsol": 36.2, "RPBE": 36.1, "LAK": 36.9}, {"member": "Ni", "r²SCAN": 40.7, "PBEsol": 41.0, "RPBE": 40.3, "LAK": 40.5}, {"member": "Zn", "r²SCAN": 35.8, "PBEsol": 36.9, "RPBE": 35.7, "LAK": 34.8}, {"member": "Ga", "r²SCAN": 33.1, "PBEsol": 34.1, "RPBE": 33.1, "LAK": 32.0}, {"member": "Ge", "r²SCAN": 32.6, "PBEsol": 33.4, "RPBE": 34.5, "LAK": 31.2}, {"member": "Zr", "r²SCAN": 0.507, "PBEsol": 0.484, "RPBE": 0.508, "LAK": 0.515}, {"member": "Nb", "r²SCAN": 1.88, "PBEsol": 1.84, "RPBE": 1.92, "LAK": 1.87}, {"member": "Mo", "r²SCAN": 7.12, "PBEsol": 6.88, "RPBE": 7.18, "LAK": 7.21}, {"member": "Ru", "r²SCAN": 23.8, "PBEsol": 22.9, "RPBE": 23.5, "LAK": 24.4}, {"member": "Rh", "r²SCAN": 33.1, "PBEsol": 32.2, "RPBE": 32.5, "LAK": 33.7}, {"member": "Pd", "r²SCAN": 39.4, "PBEsol": 39.0, "RPBE": 38.8, "LAK": 39.6}, {"member": "Ag", "r²SCAN": 41.3, "PBEsol": 41.7, "RPBE": 40.9, "LAK": 40.8}, {"member": "In", "r²SCAN": 38.1, "PBEsol": 39.2, "RPBE": 38.0, "LAK": 36.9}, {"member": "Sn", "r²SCAN": 36.1, "PBEsol": 37.0, "RPBE": 36.0, "LAK": 34.8}, {"member": "Sb", "r²SCAN": 35.5, "PBEsol": 36.2, "RPBE": 36.8, "LAK": 34.1}, {"member": "Hf", "r²SCAN": 0.446, "PBEsol": 0.429, "RPBE": 0.467, "LAK": 0.481}, {"member": "Ta", "r²SCAN": 1.34, "PBEsol": 1.3, "RPBE": 1.33, "LAK": 1.26}, {"member": "W", "r²SCAN": 5.73, "PBEsol": 5.54, "RPBE": 5.72, "LAK": 5.65}, {"member": "Re", "r²SCAN": 12.2, "PBEsol": 11.8, "RPBE": 12.2, "LAK": 12.3}, {"member": "Ir", "r²SCAN": 29.4, "PBEsol": 28.4, "RPBE": 29.0, "LAK": 29.9}, {"member": "Pt", "r²SCAN": 37.0, "PBEsol": 36.2, "RPBE": 36.5, "LAK": 37.3}], "agreement": {"margin": 0.1, "PBEsol against r²SCAN": {"on_each_member's_sign": {"agree": 37, "disagree": 0}, "on_each_pair's_order": {"agree": 638, "disagree": 15, "too_close_to_tell": 13}, "mean_difference": 0.0957, "mean_absolute_difference_as_percent_of_the_mean_size": 2.4, "mean_absolute_difference_in_changes_between_members_as_percent_of_their_mean_size": 6.2}, "RPBE against r²SCAN": {"on_each_member's_sign": {"agree": 37, "disagree": 0}, "on_each_pair's_order": {"agree": 643, "disagree": 11, "too_close_to_tell": 12}, "mean_difference": -0.0489, "mean_absolute_difference_as_percent_of_the_mean_size": 1.7, "mean_absolute_difference_in_changes_between_members_as_percent_of_their_mean_size": 4.5}, "LAK against r²SCAN": {"on_each_member's_sign": {"agree": 35, "disagree": 0}, "on_each_pair's_order": {"agree": 582, "disagree": 6, "too_close_to_tell": 7}, "mean_difference": -0.343, "mean_absolute_difference_as_percent_of_the_mean_size": 1.9, "mean_absolute_difference_in_changes_between_members_as_percent_of_their_mean_size": 4.4}}}]}